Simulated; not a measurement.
{"formula": "YbIn3", "space_group": "Pm-3m", "property": "plasma frequency and Fermi velocity", "method": {"name": "r²SCAN", "program": "The DFT code and BoltzTraP2 26.3.1", "known_error": "In our tests on 28 metals, its plasma frequencies missed the measured ones by 13% in the median and were mostly too high, most of all in the magnets Fe and FeSn, at 1.7 and 2.6 times the measured."}, "notes": ["BoltzTraP2 interpolated the bands from 91 irreducible k-points. The sums over the Fermi surface are at 300 K, without spin–orbit coupling. The plasma frequency is Drude's, unscreened. All electrons are taken to have one mean free path λ, which isn't calculated. Correlations that make electrons heavier are left out.", "The remaining notes are on the crystal's structure and ground state.", "r²SCAN binds trivalent Yb too weakly, by about 0.6 eV for each Yb atom beyond its usual error, and divalent YbCl₂ by 0.4, in our tests against measurement. It also puts Yb's filled 4f levels too high, which narrows the gap of a compound of divalent Yb or closes it."], "caution": "The crystal's structure or ground state is in some doubt; see the notes after the results.", "structure": {"cell": {"a": 4.605}, "sites": [["Yb", "1a", 0, 0, 0], ["In", "3c", 0, 0.5, 0.5]], "relaxed_in": "r²SCAN", "starting_structure": "a measured one from the Crystallography Open Database"}, "values": {"plasma_frequency_eV": 5.51, "rms_fermi_velocity_1e5_m_per_s": 8.65, "resistivity_times_mean_free_path_1e-16_ohm_m2": 14.2}, "ground_state": {"method": "r²SCAN", "program": "dft", "energy_above_hull_meV_per_atom": 0, "magnetic_order": "none"}, "notes_on_the_results": {"notes": ["On their own k-mesh, these sums have 0.38 states per eV and atom at the Fermi level.", "The remaining notes are on the crystal's structure and ground state.", "Learned potentials relaxed some other structures of this formula and put them higher, and DFT didn't calculate them, so one may still be lower.", "Spin–orbit coupling takes the ground state's density of states at the Fermi level from 0.40 to 0.54 per eV per atom."]}, "run_times": {"this_property": ["r²SCAN single point with band energies, 3 runs (4 atoms, 500 k-points): from 6 s (bands at 91 k-points) to 15 s (bands at 320 k-points) on 4 vCPUs, summing to 33 s.", "BoltzTraP2, band interpolation and Boltzmann transport, 2 runs (4 atoms, 9 bands): 29 s (40 irreducible k-points) and 30 s (91 irreducible k-points) on 4 vCPUs (AMD EPYC).", "Together these used 6.1 vCPU-minutes."]}}